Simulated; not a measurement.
{"formula": "CaMgSi2O6", "space_group": "C2/c", "property": "relaxed structure and ground state", "method": {"name": "vdW-DF3-opt2", "program": "VASP 6.6.1", "in_general": "The crystal is relaxed with density functional theory in VASP, a plane-wave PAW code, using vdW-DF3-opt2, a nonlocal van der Waals functional, with spin. DFT starts from a learned potential's guess (PET-MAD or PET-OMat) where that lies near the starting structure, and from the starting structure too where the guess goes far. A few collinear magnetic orders are tried wherever a moment survives, and the relaxation keeps the starting symmetry unless such an order lowers it. All this is at 0 K, for perfectly ordered crystals, without zero-point energy, spin–orbit coupling or a Hubbard U. VASP gives the energies, forces and stresses, and our own optimiser moves the atoms and the cell, with the stress corrected for the finite cutoff."}, "values": {"volume_Å3_per_atom": 11.03, "density_g_per_cm3": 3.26, "formation_energy_eV_per_atom": -3.123, "band_gap_eV": 5.13, "least_direct_gap_eV": 5.13, "magnetic_order": "none"}, "structure": {"cell": {"a": 9.782, "b": 8.894, "c": 5.266, "beta": 105.63}, "sites": [["Ca", "4e", 0, 0.1972, 0.25], ["Mg", "4e", 0, 0.591, 0.25], ["Si", "8f", 0.2137, 0.0945, 0.7703], ["O", "8f", 0.1151, 0.4112, 0.142], ["O", "8f", 0.1378, 0.2519, 0.6751], ["O", "8f", 0.1481, 0.0211, 0.008]], "relaxed_in": "vdW-DF3-opt2", "starting_structure": "a measured one from the Crystallography Open Database", "before_relaxation": {"space_group": "C2/c", "cell": {"a": 9.74, "b": 8.917, "c": 5.25, "beta": 105.87}, "sites": [["Ca", "4e", 0, 0.1985, 0.25], ["Mg", "4e", 0, 0.5919, 0.25], ["Si", "8f", 0.2138, 0.0932, 0.7706], ["O", "8f", 0.1155, 0.4131, 0.1419], ["O", "8f", 0.1391, 0.2502, 0.6822], ["O", "8f", 0.1493, 0.0174, 0.0046]]}}, "measured": ["Measured at an unlisted temperature: a = 9.740 Å, b = 8.917 Å, c = 5.250 Å and β = 105.87° (Thompson and Downs, American Mineralogist, 2007; COD 1000007). The relaxed volume is 0.6% larger. In the measured cell, the relaxed fractional coordinates put every atom within 0.05 Å of its measured place."], "notes_on_the_results": {"notes": ["Relaxed CaMgSi₂O₆: space group C2/c, 20 atoms in the primitive cell, 11.03 Å³ per atom, 3.26 g/cm³", "Neighbours: Ca has 8 O at 2.33 to 2.68 Å. Mg has 6 O (2 at 2.05, 2 at 2.07 and 2 at 2.12 Å) [MgO₆ octahedron, angles 82 to 94°]. Si has 4 O at 1.60 to 1.70 Å [SiO₄ tetrahedron, angles 103 to 118°]. O1 has 1 Si at 1.61 Å, 2 Mg at 2.07 and 2.12 Å and 1 Ca at 2.36 Å. O2 has 1 Si at 1.60 Å, 1 Mg at 2.05 Å and 1 Ca at 2.33 Å. O3 has 2 Si at 1.68 and 1.70 Å (135° apart) and 2 Ca at 2.58 and 2.68 Å. The shortest Mg–Mg distance is 3.09 Å, Ca–Si 3.10 Å, Si–Si 3.12 Å, Mg–Si 3.23 Å and Ca–Mg 3.24 Å.", "Formation energy: −3.123 eV per atom, from fcc Ca (space group Fm-3m), hcp Mg (space group P6_3/mmc), Si (space group Fd-3m) and O₂ molecules.", "Magnetism: no moments survive from a start with parallel spins.", "Band gap (vdW-DF3-opt2): 5.13 eV, direct, at Γ."]}, "run_times": {"this_calculation": ["VASP, vdW-DF3-opt2 single point, 2 runs (20 atoms): 46 s (24 k-points, spin-polarised, light settings) and 1.7 min (90 k-points) on 32 vCPUs (Intel Xeon).", "The learned potential PET-OMat, finite-difference Hessian to precondition DFT's relaxation (20 atoms): 12 s on 4 vCPUs (AMD EPYC).", "VASP, vdW-DF3-opt2 relaxation (20 atoms, 24 k-points, 3 steps): 95 s on 32 vCPUs (AMD EPYC).", "VASP, vdW-DF3-opt2 single point with band energies (20 atoms, 45 k-points, bands at 120 k-points): 3.2 min on 32 vCPUs (AMD EPYC).", "Together these used 3.9 vCPU-hours."]}}